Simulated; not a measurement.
{"formula": "RhSnBi", "space_group": "F-43m", "property": "band gap", "method": {"name": "HSE06, without phonons or spin–orbit coupling", "program": "dft", "known_error": "In our tests HSE06 closed several narrow gaps, of up to 0.3 eV, and an optical one of 0.75 eV. A zero can also be false where the real crystal has a lower symmetry."}, "values": {"band_gap_eV": 0.0, "band_gap_with_spin_orbit_eV": null}, "structure": {"cell": {"a": 6.53}, "sites": [["Rh", "4a", 0, 0, 0], ["Sn", "4c", 0.25, 0.25, 0.25], ["Bi", "4d", 0.75, 0.75, 0.75]], "relaxed_in": "r²SCAN", "starting_structure": "a calculated one from the Alexandria database"}, "ground_state": {"method": "r²SCAN", "program": "dft", "energy_above_hull_meV_per_atom": 122, "band_gap_eV": 0.0, "band_gap_with_spin_orbit_eV": 0.0, "magnetic_order": "none"}, "notes_on_the_results": {"notes": ["HSE06 with spin–orbit coupling wasn't run, since so plain a metal would have no gap with it either.", "The remaining notes are on the crystal's structure and ground state.", "Spin–orbit coupling takes the ground state's density of states at the Fermi level from 0.58 to 0.45 per eV per atom."]}, "run_times": {"this_property": ["HSE06 single point with band energies (3 atoms, 6×6×6 k-mesh, bands at 3 k-points): 17 s on 16 vCPUs (Intel Xeon)."]}}